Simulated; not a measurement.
{"formula": "Ba2Zn5Sn3", "space_group": "Ibam", "property": "orbital make-up of the electronic states", "method": {"name": "r²SCAN, with Löwdin's projections of the states", "program": "our DFT code", "known_error": "In our tests on 61 crystals, our DFT code and VASP agreed within 0.05 eV on a centre and 1 point on a share nine times in ten, but another choice of orbitals often changes a share by 10 to 60% of itself, and typically moves a centre by 0.1 eV, or by 0.3 for an early metal's d and 0.7 for a metal's p."}, "notes": ["Our DFT code projects the states on free atoms' orbitals, made orthogonal by Löwdin's method, and our own script averages over energy, so counts and shares are approximate.", "A shell's centre is the mean energy of the middle 80% of its filled states, over all its element's atoms, and its marks are the means around their 10% and 90% points. Its count includes its share of the bonds, so a formally empty shell has one too.", "In our tests against measurement (in arXiv:1505.05245 and arXiv:2007.11150), r²SCAN put the d states of Zn and Cd 1.6 to 3.2 eV too high.", "Energies are from the Fermi level, and states are counted down to −17 eV. A shell may have gaps between its marks, so its centre is a mean and needn't be a level. Weight in a distant band can pull a mark far out, and the centre too.", "Densities of states are of both spins, and are converged to about 5%, except beside narrow peaks and in dips. Those at the Fermi level are averaged over about 0.1 eV, so beside a steep edge they take in its tail.", "The rest of the states lies in shells that aren't named, such as most elements' outer s, or in no orbital, as between the atoms. Most metals' empty p shells aren't projected on, so their neighbours' counts and shares take in part of that weight.", "The empty d shell of Ba is projected on for the shares, and not for the counts.", "The d shell of Ba is wide enough to take in part of the neighbours' states, so its weight at the Fermi level can be too high.", "These states are calculated without spin–orbit coupling, which would split Ba 5p and Sn 5p."], "structure": {"cell": {"a": 11.262, "b": 13.177, "c": 6.609}, "sites": [["Ba", "8j", 0.2454, 0.1236, 0], ["Zn", "4a", 0, 0, 0.25], ["Zn", "8g", 0, 0.2587, 0.25], ["Zn", "8j", 0.1284, 0.3683, 0], ["Sn", "4b", 0.5, 0, 0.25], ["Sn", "8j", 0.1281, 0.8701, 0]], "relaxed_in": "r²SCAN", "starting_structure": "a calculated one from the Alexandria database"}, "values": {"filled_shells": {"Ba 5p": {"electrons_per_atom": 6.0, "centre_eV": -13.7, "lower_mark_eV": -13.8, "upper_mark_eV": -13.2}, "Zn 3d": {"electrons_per_atom": 10.0, "centre_eV": -7.47, "lower_mark_eV": -7.8, "upper_mark_eV": -7.1}, "Sn 5s": {"electrons_per_atom": 1.7, "centre_eV": -7.36, "lower_mark_eV": -9.2, "upper_mark_eV": -3.3}, "Sn 5p": {"electrons_per_atom": 3.9, "centre_eV": -2.39, "lower_mark_eV": -6.1, "upper_mark_eV": -0.7}}, "states_at_the_fermi_level_per_eV_per_atom": 0.33, "mean_states_per_eV_per_atom_in_ranges_from_the_fermi_level": {"−1.5 to 0 eV": 0.46, "−0.3 to 0 eV": 0.28, "0 to 0.3 eV": 0.29, "0 to 1.5 eV": 0.27}, "shares_at_the_fermi_level_percent": {"Sn 5p": 37, "Ba 5d": 23, "Sn 5s": 3, "Zn 3d": 1, "the rest": 35}, "states_at_the_fermi_level_per_eV_per_atom_of_its_element": {"Ba 5d": 0.37, "Zn 3d": 0.008, "Sn 5s": 0.036, "Sn 5p": 0.4}}, "ground_state": {"method": "r²SCAN", "program": "our DFT code", "energy_above_hull_meV_per_atom": 26, "magnetic_order": "none"}, "notes_on_the_results": {"notes": ["Within 1.5 eV of the Fermi level the density of states, per eV and atom and averaged over about 0.1 eV, is highest (0.68) at −1.45 eV. It stays above half of that from −2.23 to −0.43 eV, which reaches beyond those 1.5 eV. Within 1.5 eV of the Fermi level it is lowest (0.20) at +0.75 eV."]}, "run_times": {"this_property": ["Our DFT code, r²SCAN single point with density of states, 2 runs (20 atoms, 6×6×6 k-mesh, 12×12×12 k-mesh for the density of states): 2.1 to 3.2 min each on 16 vCPUs.", "Of these, the runs added for the analysis of the shells (methods run: r²SCAN) used 33 vCPU-minutes.", "Of these, the runs added for the analysis of the Fermi level (methods run: r²SCAN) used 51 vCPU-minutes.", "A calculation may also rest on runs that weren't added for it."]}}